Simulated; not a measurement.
{"formula": "Sr2CdZnO2Se2", "space_group": "P3m1", "property": "effective masses", "method": {"name": "r²SCAN without spin–orbit coupling or phonons, as the bare bands' conductivity masses, averaged over each edge's carriers at 300 K", "program": "The DFT code and BoltzTraP2 26.3.1", "known_error": "In our tests against HSE06 with spin–orbit coupling, r²SCAN's mean masses were 8% off for the electrons of 12 semiconductors and 13% off for the holes of nine, which were mostly too light."}, "notes": ["A carrier's mass is the harmonic mean over directions.", "The distance to the next band is the least at one k-point, among the states within 0.1 eV of the edge.", "The remaining notes are on the crystal's structure and ground state.", "The gap of an oxide of Zn, Cd, In or tetravalent Sn in r²SCAN is often half the real one."], "values": {"electron_mass_mₑ": 0.23, "electron_masses_by_direction_mₑ": {"in the ab plane": 0.2, "along c": 0.32}, "electron_density_of_states_mass_mₑ": 0.23, "effective_density_of_conduction_states_at_300_K_per_cm3": 2.7e+18, "conduction_bottom_at": "Γ", "distance_to_the_next_conduction_band_eV": 0.72, "hole_mass_mₑ": 1.0, "hole_masses_by_direction_mₑ": {"in the ab plane": 0.71, "along c": 31}, "hole_density_of_states_mass_mₑ": 2.3, "effective_density_of_valence_states_at_300_K_per_cm3": 8.9e+19, "valence_top_at": "Γ", "distance_to_the_next_valence_band_eV": 0.0}, "structure": {"cell": {"a": 4.071, "c": 12.198}, "sites": [["Sr", "1a", 0, 0, 0], ["Sr", "1b", "1/3", "2/3", 0.479], ["Cd", "1c", "2/3", "1/3", 0.7105], ["Zn", "1c", "2/3", "1/3", 0.21], ["O", "1c", "2/3", "1/3", 0.0558], ["O", "1c", "2/3", "1/3", 0.5362], ["Se", "1a", 0, 0, 0.2856], ["Se", "1b", "1/3", "2/3", 0.8091]], "relaxed_in": "r²SCAN", "starting_structure": "a calculated one from the Open Quantum Materials Database"}, "ground_state": {"method": "r²SCAN", "program": "dft", "energy_above_hull_meV_per_atom": 13, "magnetic_order": "none"}, "notes_on_the_results": {"notes": ["Two bands meet at the valence top, to within 5 meV."]}, "run_times": {"this_property": ["r²SCAN single point with band energies, 4 runs (8 atoms, 72 k-points): from 12 s (bands at 50 k-points) to 30 s (bands at 69 k-points) on 4 vCPUs, summing to 77 s.", "r²SCAN single point with band energies, 2 runs (8 atoms, 72 k-points, bands at 320 k-points): 7 to 11 s each on 16 vCPUs (AMD EPYC).", "BoltzTraP2, band interpolation and Boltzmann transport (8 atoms, 6 bands, 188 irreducible k-points): 27 s on 4 vCPUs (AMD EPYC).", "Together these used 12 vCPU-minutes."]}}